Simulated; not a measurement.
{"formula": "ScCrMn", "space_group": "I2_12_12_1", "property": "relaxed structure and formation energy", "method": {"name": "r²SCAN", "program": "dft", "known_error": "On magnetic metals in our tests, it missed measured formation enthalpies by 0.08 eV per atom and volumes by 2% on average. Its competing phases and elements may have used any of our builds. Put on one zero, their energies agreed within 0.13 meV per atom in nine of ten, but about one magnetic run in fifty ended in another state."}, "notes": ["A learned potential took the relaxation's first steps, and DFT finished it. No distortion of lower symmetry was looked for, except any that an order of spins or orbitals brings, so the crystal may be unstable against one.", "The hull is built from a list of measured and predicted phases of these elements, in the same method. Most of those were relaxed by a learned potential and then loosely by DFT, which in a few left the potential's cell as it was.", "In our tests the cohesive energies of 22 transition metals missed by 0.4 eV per atom on average, and a compound carries its elements' errors in proportion.", "The states at the Fermi level are averaged over about 0.1 eV.", "r²SCAN puts the magnetic metals Cr, Fe and Co too low in energy beside many of their compounds, so one that has been made can seem unstable, most of all where that element is among its competing phases. In our tests, the formation energies of CoSb, Co₂P, Zr₂Co, HfCo₂, FeGe, FeSi and Cr₃Si lay about 0.1 to 0.2 eV per atom above measured ones, but those of Pt's alloys with Cr or Fe (CrPt₃, FePt, FePt₃ and Fe₃Pt) lay about as far below.", "r²SCAN can give a metal moments that are too large, or that the real one lacks, and can choose the wrong order.", "r²SCAN's large moments on Cr or Mn made several metals' volumes over 5% too large in our tests."], "values": {"formation_energy_eV_per_atom": -0.018, "energy_above_hull_meV_per_atom": 51, "cohesive_energy_eV_per_atom": 3.6, "band_gap_eV": 0.0, "states_at_fermi_level_per_eV_per_atom": 0.43, "unenhanced_sommerfeld_coefficient_mJ_per_K2_per_mol_of_atoms": 1.02, "density_g_per_cm3": 4.67, "volume_Å3_per_atom": 17.99, "magnetic_order": "antiferromagnetic", "kind_of_order_is_decided_in_this_method": true, "net_moment_μB_per_formula_unit": 0.0, "dimensions_of_bonding": 3, "is_polar": false, "nearest_neighbours_Å": {"Cr–Mn": 2.54, "Sc–Cr": 2.97}, "neighbours": {"Sc": "6 Cr (2 at 2.97, 2 at 3.17 and 2 at 3.21 Å), 6 Mn (2 at 2.98, 2 at 3.17 and 2 at 3.32 Å) and 4 Sc (2 at 3.24 and 2 at 3.31 Å)", "Cr": "4 Mn (2 at 2.54 and 2 at 2.85 Å), 2 Cr at 2.71 Å and 6 Sc (2 at 2.97, 2 at 3.17 and 2 at 3.21 Å) [icosahedron]", "Mn": "4 Cr (2 at 2.54 and 2 at 2.85 Å), 2 Mn at 2.61 Å and 6 Sc (2 at 2.98, 2 at 3.17 and 2 at 3.32 Å) [icosahedron]"}, "lowest_mixture_of_other_formulas": [{"formula": "ScMn2", "space_group": "Fd-3m", "share_of_atoms": 0.5, "formation_energy_eV_per_atom": -0.138, "structure_is_by_analogy": true}, {"formula": "Cr", "share_of_atoms": 0.333}, {"formula": "Sc", "share_of_atoms": 0.167}], "energy_above_that_mixture_meV_per_atom": 51}, "structure": {"cell": {"a": 5.162, "b": 5.402, "c": 7.743}, "sites": [["Sc", "4c", 0, 0.25, 0.1264], ["Cr", "4a", 0.4771, 0, 0.25], ["Mn", "4b", 0.25, 0.7864, 0]], "relaxed_in": "r²SCAN", "before_relaxation": {"source": "a calculated one from the Alexandria database", "space_group": "Imma", "cell": {"a": 4.968, "b": 4.98, "c": 6.974}, "sites": [["Sc", "4e", 0, 0.25, 0.6265], ["Cr", "4c", 0.25, 0.25, 0.25], ["Mn", "4a", 0, 0, 0]]}}, "notes_on_the_results": {"notes": ["The crystal's relaxation began in space group Imma with 6 atoms in the primitive cell, and didn't keep that symmetry.", "The formation energy is relative to hcp Sc (ferromagnetic in r²SCAN, unlike the real metal; the moments lower that metal by about 40 meV per Sc atom), antiferromagnetic bcc Cr and antiferromagnetic δ-Mn (lower in r²SCAN than its usual form).", "Another structure of this formula, one from the Materials Project in space group Amm2, lies 7 meV per atom below the crystal. That structure has a formation energy of −0.025 eV per atom and 17.6 Å³ per atom, and is listed with 12 atoms in its primitive cell. On its own mesh of k-points, that structure's gap is zero in r²SCAN."]}, "run_times": {"relaxation_and_ground_state": ["The learned potential PET-OMat, first guess at the structure, which DFT may not use (6 atoms): 11 s on 4 vCPUs (Intel Xeon).", "r²SCAN single point, 3 runs (6 atoms, spin-polarised): from 26 s (5×5×5 k-mesh) to 62 s (8×8×8 k-mesh, light settings) on 4 vCPUs (AMD EPYC), summing to 2.1 min.", "r²SCAN relaxation, 9 runs (spin-polarised): from 10 s (6 atoms, 7×7×7 k-mesh, 3 steps) to 1.9 min (12 atoms, 192 k-points, 9 steps) on 16 vCPUs (AMD EPYC), summing to 5.2 min.", "r²SCAN single point, 7 runs (6 atoms, spin-polarised, light settings): from 14 s (8×8×8 k-mesh) to 21 s (432 k-points) on 4 vCPUs (AMD EPYC), summing to 2.1 min.", "r²SCAN single point, 21 runs (spin-polarised): from 10 s (12 atoms, 216 k-points, light settings) to 94 s (12 atoms, 500 k-points) on 16 vCPUs (AMD EPYC), summing to 6.9 min.", "r²SCAN single point with band energies (12 atoms, 500 k-points, bands at 205 k-points, spin-polarised): 73 s on 16 vCPUs (AMD EPYC).", "Together these used 3.9 vCPU-hours."]}}